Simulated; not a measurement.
{"formula": "Pb4RhSb3O13", "space_group": "R3m", "property": "relaxed structure and formation energy", "method": {"name": "r²SCAN", "program": "dft", "known_error": "On oxides and halides in our tests, it missed measured formation enthalpies by 0.07 eV per atom and volumes by 1% on average. Its competing phases and elements may have used any of our builds. Put on one zero, their energies agreed within 0.13 meV per atom in nine of ten, but about one magnetic run in fifty ended in another state."}, "notes": ["A learned potential took the relaxation's first steps, and DFT finished it. No distortion of lower symmetry was looked for, except any that an order of spins or orbitals brings, so the crystal may be unstable against one.", "The values with spin–orbit coupling rest on a further run, with no atom moved. All the others leave it out. In our tests on four compounds of Pb, formation energies lay 0.12 eV per atom below measured enthalpies on average without the coupling, and 0.03 below with it.", "The hull is built from a list of measured and predicted phases of these elements, in the same method. Most of those were relaxed by a learned potential and then loosely by DFT, which in a few left the potential's cell as it was.", "In our tests the cohesive energies of 22 transition metals missed by 0.4 eV per atom on average, and a compound carries its elements' errors in proportion.", "Without spin–orbit coupling, which lowers free atoms of Tl, Pb, Bi and Po, the cohesive energy is too high.", "A label such as Pb1 counts that element's sites, in the structure's order.", "The formation energy is relative to fcc Pb, fcc Rh, rhombohedral Sb and O₂ molecules.", "Our list of phases has no other structure of this formula, so none was compared.", "The relaxed crystal is itself among the listed phases, one from the Materials Project.", "Its two gaps alone don't show whether spin–orbit coupling has inverted the bands.", "With spin–orbit coupling a gap in r²SCAN is usually too narrow, unless the bands are inverted, so it needn't be nearer the real one than the gap without."], "caution": "Some of these results are doubtful; see the notes after them.", "structure": {"cell": {"a": 7.477, "c": 18.004}, "sites": [["Pb", "3a", 0, 0, 0], ["Pb", "9b", 0.1645, 0.8355, 0.8365], ["Rh", "3a", 0, 0, 0.5015], ["Sb", "9b", 0.1662, 0.8338, 0.3354], ["O", "3a", 0, 0, 0.1257], ["O", "9b", 0.1312, 0.8688, 0.691], ["O", "9b", 0.1342, 0.8658, 0.4418], ["O", "9b", 0.1964, 0.8036, 0.2281], ["O", "9b", 0.2033, 0.7967, 0.9807]], "relaxed_in": "r²SCAN", "before_relaxation": {"source": "a calculated one from the Materials Project", "space_group": "R3m", "cell": {"a": 7.578, "c": 18.215}, "sites": [["Pb", "3a", 0, 0, 0], ["Pb", "9b", 0.1646, 0.8354, 0.8355], ["Rh", "3a", 0, 0, 0.5009], ["Sb", "9b", 0.1664, 0.8336, 0.3347], ["O", "3a", 0, 0, 0.1258], ["O", "9b", 0.1319, 0.8681, 0.6917], ["O", "9b", 0.1343, 0.8657, 0.4417], ["O", "9b", 0.1969, 0.8031, 0.2271], ["O", "9b", 0.2027, 0.7973, 0.9785]]}}, "values": {"formation_energy_eV_per_atom": -1.441, "energy_above_hull_meV_per_atom": 0, "cohesive_energy_eV_per_atom": 4.36, "band_gap_eV": 0.39, "gap_is_direct": true, "least_direct_gap_eV": 0.39, "density_g_per_cm3": 8.6, "volume_Å3_per_atom": 13.84, "magnetic_order": "none", "formation_energy_with_spin_orbit_eV_per_atom": -1.377, "band_gap_with_spin_orbit_eV": 0.24, "least_direct_gap_with_spin_orbit_eV": 0.24, "dimensions_of_bonding": 3, "is_polar": true, "nearest_neighbours_Å": {"Sb–O": 1.96, "Rh–O": 2.04, "Pb–O": 2.26}, "neighbours": {"Pb1 and Pb2": "7 O (1 at 2.26 to 2.33 and 6 at 2.61 to 2.66 Å)", "Rh": "6 O (3 at 2.04 and 3 at 2.08 Å) [RhO₆ octahedron, angles 85 to 95°]", "Sb": "6 O at 1.96 to 2.01 Å [SbO₆ octahedron, angles 86 to 94°]", "O1": "4 Pb (1 at 2.26 and 3 at 2.33 Å)", "O2 and O5": "2 Sb at 2.00 to 2.01 Å (137 to 138° apart) and 2 Pb at 2.64 to 2.66 Å", "O3 and O4": "1 Sb at 1.96 to 1.97 Å, 1 Rh at 2.04 to 2.08 Å (Sb–O–Rh 133 to 134°) and 2 Pb at 2.61 to 2.63 Å"}, "shortest_distances_of_other_pairs_Å": {"Pb–Pb": 3.63, "Rh–Sb": 3.68, "Pb–Sb": 3.69, "Sb–Sb": 3.73, "Pb–Rh": 3.74}, "lowest_mixture_of_other_formulas": [{"formula": "Pb14Sb10O39", "space_group": "Amm2", "share_of_atoms": 0.708, "formation_energy_eV_per_atom": -1.483, "structure_is_by_analogy": true}, {"formula": "Pb3Rh7O15", "space_group": "P6_3/mcm", "share_of_atoms": 0.149, "formation_energy_eV_per_atom": -1.046, "structure_is_from": "the Materials Project"}, {"formula": "PbSb2O6", "space_group": "P-31m", "share_of_atoms": 0.137, "formation_energy_eV_per_atom": -1.552, "structure_is_from": "the Materials Project"}, {"formula": "Rh", "share_of_atoms": 0.006}], "energy_above_that_mixture_meV_per_atom": -22}, "notes_on_the_results": {"notes": ["With a gap as narrow as this crystal's, r²SCAN can put the wrong valley lowest, as it does in Ge.", "Through its 7 O, Pb1 shares edges with 3 Pb and 6 Sb, and corners with 3 Pb. Through its 7 O, Pb2 shares edges with 3 Pb, 2 Rh and 4 Sb, and corners with 3 Pb. Through its 6 O, Rh shares edges with 6 Pb, and corners with 6 Sb. Through its 6 O, Sb shares edges with 6 Pb, and corners with 2 Rh and 4 Sb (Sb–O–Sb 137 to 138°).", "No moments survive from a start with parallel spins.", "The band gap is direct, at Γ.", "In r²SCAN, a gap as narrow as this crystal's is often half the real one, or less."]}, "run_times": {"relaxation_and_ground_state": ["The learned potential PET-MAD, first guess at the structure, which DFT may not use (21 atoms): 12 s on 4 vCPUs (AMD EPYC).", "r²SCAN single point, 5 runs (21 atoms): from 4 s (50 k-points, light settings) to 21 s (50 k-points, spin-polarised, light settings) on 4 vCPUs, summing to 61 s.", "r²SCAN relaxation, 2 runs (21 atoms): 21 s (4×4×4 k-mesh, 7 steps) and 33 s (5×5×5 k-mesh, 2 steps) on 4 vCPUs.", "r²SCAN single point with band energies, 2 runs (21 atoms, 108 k-points): 16 s (bands at 7 k-points) and 58 s (bands at 60 k-points) on 4 vCPUs.", "r²SCAN+SOC single point with band energies, 2 runs (21 atoms, 50 k-points): 15 s (bands at 6 k-points) and 26 s (with a search for the band edges over many further k-points) on 16 vCPUs.", "Together these used 24 vCPU-minutes."]}}